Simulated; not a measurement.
{"formula": "Bi3RuO7", "space_group": "C222_1", "property": "band gap", "method": {"name": "HSE06, without phonons or spin–orbit coupling", "program": "dft", "known_error": "In our one test on a magnet of a 4d or 5d metal HSE06's gap was about 2 eV wider than the measured one, and in 44 magnetic insulators of 3d metals it missed by 0.7 eV on average."}, "notes": ["Whether the gap is direct is judged in the zone of the magnetic cell, which is twice as large as the crystal's primitive cell and folds its bands.", "Spin–orbit coupling, which is left out, may narrow or close this gap.", "In our tests on 266 insulators with bismuth, it took 0.45 eV off the gap in the median, and up to 1.7.", "HSE06 with spin–orbit coupling isn't set up here for magnets.", "The remaining notes are on the crystal's structure and ground state.", "The ground state's band edges weren't searched for again with spin–orbit coupling, so its gap with that may be too wide. The ground state's two gaps alone don't show whether spin–orbit coupling has inverted the bands.", "The magnetic orders were compared without spin–orbit coupling, which is strong on Ru, and can change which is lowest.", "r²SCAN can choose the wrong magnetic order, or give one to a crystal that really has none."], "caution": "Some of these results are doubtful; see the notes after them.", "values": {"band_gap_eV": 1.07, "gap_type": "indirect", "least_direct_gap_eV": 1.11, "band_gap_with_spin_orbit_eV": null}, "structure": {"cell": {"a": 7.784, "b": 10.733, "c": 7.5}, "sites": [["Bi", "4a", 0.0439, 0, 0], ["Bi", "8c", 0.2353, 0.2629, 0.7584], ["Ru", "4a", 0.5012, 0, 0], ["O", "4b", 0, 0.1358, 0.25], ["O", "4b", 0, 0.5527, 0.25], ["O", "4b", 0, 0.8621, 0.25], ["O", "8c", 0.1684, 0.3715, 0.0389], ["O", "8c", 0.1983, 0.3816, 0.4671]], "relaxed_in": "r²SCAN", "starting_structure": "a calculated one from the Alexandria database"}, "ground_state": {"method": "r²SCAN", "program": "dft", "energy_above_hull_meV_per_atom": 13, "band_gap_eV": 0.38, "band_gap_with_spin_orbit_eV": 0.31, "magnetic_order": "antiferromagnetic"}, "notes_on_the_results": {"notes": ["HSE06 can hold up moments and open a false gap in a compound of a 4d or 5d metal that is really a metal, as many ruthenates and molybdates are."]}, "run_times": {"this_property": ["HSE06 single point with band energies (44 atoms, 18 k-points, bands at 6 k-points, spin-polarised): 10 min on 32 vCPUs (AMD EPYC)."]}}